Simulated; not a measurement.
{"formula": "K6Co2O5", "space_group": "P4_2/mnm", "property": "phonon spectrum", "method": {"name": "harmonic phonons by finite displacements in r²SCAN+U", "program": "Our DFT code for the forces and phonopy 4.13 for the dynamical matrices, with our own scripts for the force constants, their interpolation and the sums", "known_error": "In our tests of r²SCAN, 11 of 136 crystals with a measured structure had an imaginary mode, and in 7 crystals whose lowest mode was at 20i to 73i cm⁻¹, VASP's lay within 9 cm⁻¹ of it. Those tests had phonopy's usual interpolation, and not this one, which hasn't been tested against measurement. It's least sure for the softest sound waves, which it can make too stiff or too soft, above all in layers, chains or molecules."}, "notes": ["The force constants are from frozen waves at 8 distinct wavevectors, on a superlattice that is at least 13 Å across.", "Its magnetic state has less symmetry than its space group, as has any distortion that comes with it, which can split modes, and where it makes two kinds of one named point, the softer is listed.", "The LO–TO splitting is from Born charges and ε∞ found by perturbation theory in our DFT code with PBEsol+U, on the crystal as relaxed in PBEsol+U, with a U of 3.32 eV on Co, so the longitudinal modes and the highest frequency are less sure than the rest.", "The optical frequencies at Γ are without the shift of the longitudinal modes.", "The zone's boundary is listed only where a wave doubles the cell.", "A negative frequency is an imaginary one.", "The remaining notes are on the crystal's structure and ground state.", "In our tests on oxides, the gap in r²SCAN with a U missed measured ones by 0.5 eV on average, and was about as often too wide as too narrow.", "r²SCAN+U can choose the wrong magnetic order, or give one to a crystal that really has none."], "caution": "Some of these results are doubtful; see the notes after them.", "structure": {"cell": {"a": 6.545, "c": 11.919}, "sites": [["K", "4d", 0, 0.5, 0.25], ["K", "4e", 0, 0, 0.2182], ["K", "4f", 0.3204, 0.3204, 0], ["Co", "4g", 0.2076, 0.7924, 0], ["O", "2a", 0, 0, 0], ["O", "8j", 0.2094, 0.2094, 0.3617]], "relaxed_in": "r²SCAN+U (U = 2.3 eV on Co)", "starting_structure": "a measured one from the Crystallography Open Database"}, "values": {"has_imaginary_modes": true, "most_imaginary_frequency_cm-1": -30, "most_imaginary_at": "R", "highest_frequency_cm-1": 671, "optical_frequencies_at_gamma_cm-1": [29, 29, 34, 34, 53, 53, 61, 63, 64, 66, 66, 69, 69, 85, 88, 89, 89, 92, 95, 95, 100, 102, 102, 102, 105, 114, 115, 115, 130, 132, 132, 143, 152, 153, 153, 153, 164, 164, 173, 176, 176, 176, 179, 180, 189, 197, 197, 197, 197, 198, 207, 207, 214, 214, 221, 224, 226, 233, 237, 237, 256, 261, 275, 286, 300, 553, 553, 573, 573, 591, 624, 645, 650, 650, 657], "highest_longitudinal_frequency_at_gamma_cm-1": 669, "frequencies_at_zone_boundary_cm-1": {"R": [-30, -30, 43, 43, 52, 52, 65, 65, 71, 71, 72, 72, 77, 77, 86, 86, 89, 89, 100, 100, 100, 100, 109, 109, 111, 111, 114, 114, 120, 120, 127, 127, 132, 132, 139, 139, 143, 143, 153, 153, 157, 157, 167, 167, 170, 170, 180, 180, 186, 186, 195, 195, 202, 202, 211, 211, 215, 215, 245, 245, 250, 250, 256, 256, 266, 266, 285, 285, 569, 569, 591, 591, 609, 609, 620, 620, 657, 657], "X": [-23, -23, 28, 28, 53, 53, 61, 61, 69, 69, 76, 76, 81, 81, 81, 81, 87, 87, 92, 92, 100, 100, 103, 103, 113, 113, 118, 118, 125, 125, 129, 129, 133, 133, 136, 136, 151, 151, 156, 156, 160, 160, 167, 167, 171, 171, 179, 179, 186, 186, 193, 193, 197, 197, 209, 209, 226, 226, 232, 232, 255, 255, 263, 263, 270, 270, 274, 274, 578, 578, 579, 579, 613, 613, 616, 616, 657, 657], "A": [-23, -23, 48, 48, 48, 48, 63, 63, 69, 69, 74, 74, 75, 75, 81, 81, 82, 82, 97, 97, 99, 99, 106, 106, 121, 121, 122, 122, 127, 127, 135, 135, 138, 138, 138, 138, 146, 146, 153, 153, 156, 156, 157, 157, 171, 171, 188, 188, 191, 191, 194, 194, 203, 203, 206, 206, 231, 231, 231, 231, 232, 232, 258, 258, 261, 261, 290, 290, 561, 561, 587, 587, 598, 598, 618, 618, 660, 660], "M": [-16, -16, 35, 35, 52, 52, 56, 56, 65, 65, 72, 72, 72, 72, 83, 83, 85, 85, 93, 93, 97, 97, 101, 101, 121, 121, 126, 126, 127, 127, 133, 133, 135, 135, 150, 150, 153, 153, 157, 157, 157, 157, 160, 160, 175, 175, 178, 178, 185, 185, 194, 194, 196, 196, 212, 212, 228, 228, 232, 232, 234, 234, 262, 262, 267, 267, 282, 282, 561, 561, 587, 587, 600, 600, 617, 617, 660, 660], "Z": [-8, -8, 23, 23, 32, 32, 64, 64, 65, 65, 66, 66, 70, 70, 72, 72, 74, 74, 84, 84, 92, 92, 95, 95, 100, 100, 106, 106, 121, 121, 122, 122, 124, 124, 148, 148, 150, 150, 156, 156, 168, 168, 174, 174, 186, 186, 192, 192, 193, 193, 199, 199, 207, 207, 208, 208, 214, 214, 232, 232, 237, 237, 251, 251, 276, 276, 314, 314, 553, 553, 573, 573, 631, 631, 650, 650, 670, 670]}, "dispersion_cm-1": {"(ζ, 0, 0)": {"ζ = 0": [0, 0, 0, 29, 34, 34, 35, 53, 53, 61, 63, 64, 66, 67, 69, 69, 85, 88, 89, 91, 92, 95, 101, 102, 102, 102, 103, 105, 114, 115, 115, 130, 132, 132, 143, 152, 153, 153, 164, 164, 173, 174, 176, 176, 179, 180, 182, 189, 197, 197, 197, 198, 198, 207, 207, 214, 221, 222, 224, 226, 233, 237, 256, 261, 271, 275, 286, 300, 553, 573, 573, 585, 591, 624, 645, 650, 651, 657], "ζ = 1/4*": [-15, -4, 20, 38, 48, 52, 54, 54, 55, 58, 63, 71, 73, 75, 75, 79, 86, 88, 88, 94, 96, 98, 102, 104, 104, 104, 108, 110, 116, 120, 123, 126, 133, 139, 140, 149, 154, 154, 161, 162, 163, 169, 173, 173, 175, 180, 181, 182, 184, 194, 195, 196, 198, 200, 210, 210, 212, 227, 231, 236, 239, 244, 259, 264, 271, 273, 281, 289, 562, 575, 578, 586, 594, 618, 629, 642, 654, 657], "ζ = 5/12*": [-26, -16, 19, 37, 53, 53, 54, 65, 66, 68, 73, 77, 80, 80, 80, 86, 86, 87, 91, 92, 95, 98, 99, 111, 112, 113, 114, 117, 121, 123, 127, 129, 129, 135, 141, 143, 151, 152, 152, 158, 162, 162, 164, 169, 171, 173, 178, 182, 185, 189, 192, 194, 196, 198, 209, 209, 221, 230, 230, 233, 251, 253, 264, 265, 266, 274, 276, 276, 574, 577, 579, 583, 605, 615, 619, 623, 656, 657], "ζ = 1/2": [-23, -23, 28, 28, 53, 53, 61, 61, 69, 69, 76, 76, 81, 81, 81, 81, 87, 87, 92, 92, 100, 100, 103, 103, 113, 113, 118, 118, 125, 125, 129, 129, 133, 133, 136, 136, 151, 151, 156, 156, 160, 160, 167, 167, 171, 171, 179, 179, 186, 186, 193, 193, 197, 197, 209, 209, 226, 226, 232, 232, 255, 255, 263, 263, 270, 270, 274, 274, 578, 578, 579, 579, 613, 613, 616, 616, 657, 657]}, "(ζ, ζ, 0)": {"ζ = 0": [0, 0, 0, 29, 34, 34, 35, 53, 53, 61, 63, 64, 66, 67, 69, 69, 85, 88, 89, 91, 92, 95, 101, 102, 102, 102, 103, 105, 114, 115, 115, 130, 132, 132, 143, 152, 153, 153, 164, 164, 173, 174, 176, 176, 179, 180, 182, 189, 197, 197, 197, 198, 198, 207, 207, 214, 221, 222, 224, 226, 233, 237, 256, 261, 271, 275, 286, 300, 553, 573, 573, 585, 591, 624, 645, 650, 651, 657], "ζ = 1/4*": [-25, 18, 19, 37, 49, 51, 53, 55, 60, 64, 70, 70, 71, 74, 81, 87, 89, 90, 92, 97, 99, 102, 103, 104, 107, 109, 112, 114, 115, 117, 128, 129, 133, 137, 144, 146, 150, 153, 157, 158, 162, 168, 168, 170, 178, 180, 180, 185, 185, 185, 186, 195, 196, 202, 211, 214, 215, 228, 231, 232, 235, 254, 260, 262, 265, 273, 282, 283, 559, 579, 579, 583, 594, 615, 625, 630, 656, 660], "ζ = 7/24*": [-25, 13, 22, 43, 45, 52, 53, 55, 64, 65, 71, 71, 73, 76, 80, 86, 89, 93, 95, 97, 99, 101, 105, 106, 106, 113, 114, 115, 118, 120, 128, 129, 132, 140, 143, 146, 149, 154, 155, 157, 158, 166, 167, 169, 176, 180, 182, 182, 183, 185, 186, 194, 195, 202, 210, 213, 218, 229, 232, 232, 234, 253, 261, 262, 264, 274, 278, 282, 560, 578, 580, 581, 595, 614, 623, 623, 657, 661], "ζ = 1/2": [-16, -16, 35, 35, 52, 52, 56, 56, 65, 65, 72, 72, 72, 72, 83, 83, 85, 85, 93, 93, 97, 97, 101, 101, 121, 121, 126, 126, 127, 127, 133, 133, 135, 135, 150, 150, 153, 153, 157, 157, 157, 157, 160, 160, 175, 175, 178, 178, 185, 185, 194, 194, 196, 196, 212, 212, 228, 228, 232, 232, 234, 234, 262, 262, 267, 267, 282, 282, 561, 561, 587, 587, 600, 600, 617, 617, 660, 660]}, "(0, 0, ζ)": {"ζ = 0": [0, 0, 0, 29, 29, 34, 35, 53, 53, 61, 64, 66, 66, 69, 69, 69, 85, 88, 89, 89, 92, 95, 95, 102, 102, 102, 104, 105, 114, 115, 115, 130, 132, 132, 143, 152, 153, 153, 153, 164, 164, 173, 176, 176, 176, 180, 182, 197, 197, 197, 197, 198, 207, 207, 213, 214, 214, 221, 224, 226, 233, 237, 237, 261, 275, 286, 300, 309, 553, 553, 573, 573, 624, 645, 650, 650, 657, 669], "ζ = 1/4*": [-6, -6, 25, 25, 34, 34, 39, 57, 57, 63, 65, 68, 68, 68, 70, 70, 79, 87, 87, 91, 92, 93, 95, 95, 101, 101, 104, 109, 117, 117, 117, 128, 128, 129, 145, 148, 151, 155, 155, 162, 165, 165, 175, 175, 180, 182, 187, 194, 194, 199, 199, 202, 207, 207, 208, 209, 214, 214, 227, 233, 237, 237, 240, 258, 275, 280, 308, 312, 553, 553, 573, 573, 626, 639, 650, 650, 664, 670], "ζ = 1/2": [-8, -8, 23, 23, 32, 32, 64, 64, 65, 65, 66, 66, 70, 70, 72, 72, 74, 74, 84, 84, 92, 92, 95, 95, 100, 100, 106, 106, 121, 121, 122, 122, 124, 124, 148, 148, 150, 150, 156, 156, 168, 168, 174, 174, 186, 186, 192, 192, 193, 193, 199, 199, 207, 207, 208, 208, 214, 214, 232, 232, 237, 237, 251, 251, 276, 276, 314, 314, 553, 553, 573, 573, 631, 631, 650, 650, 670, 670]}}, "density_of_states": {"bin_width_cm-1": 40, "percent_of_modes": [3, 14, 18, 15, 16, 10, 8, 2, 0, 0, 0, 0, 0, 0, 5, 4, 3], "percent_imaginary": 1.9}, "mean_frequency_cm-1": null, "zero_point_energy_meV_per_atom": null, "vibrational_entropy_J_per_K_mol_atoms": null, "isochoric_heat_capacity_J_per_K_mol_atoms": null}, "ground_state": {"method": "r²SCAN+U", "program": "our DFT code", "energy_above_hull_meV_per_atom": 0, "magnetic_order": "antiferromagnetic"}, "notes_on_the_results": {"notes": ["For the interpolation, each force constant, apart from the dipoles' part, which is summed by Ewald's method, is shared among its pair's periodic images, with weights that fall as the seventh power of their distance, and the shares are then adjusted to meet Born and Huang's conditions of rotational invariance and zero stress. That leaves the modes at the superlattice's own wavevectors as they were calculated.", "There are imaginary modes at 7 of the 8 wavevectors that were calculated. The lowest calculated mode is 30i cm⁻¹ at R. It has 70% of its kinetic energy on O and 23% on K, and moves the atoms mostly perpendicular to c. O moves furthest. So the crystal would distort at 0 K, unless zero-point motion prevents it. Heat can make such a structure stable, which harmonic phonons can't show.", "The sums over the modes don't count as values, since they need every mode to be real. With every imaginary mode, which is 1.9% of all, taken as a real one of the same size, the sums over the zone give a mean frequency of 203 cm⁻¹, a zero-point energy of 37.8 meV per atom, and at 298 K an entropy of 34.3 and a heat capacity of 22.4 J/(K·mol of atoms). The lowest gap in the spectrum runs from 314 to 553 cm⁻¹.", "The forces are those of its calculated antiferromagnetic order at 0 K.", "The dispersion's lines are in the reciprocal axes of the conventional cell, and run from Γ up to the wave that doubles the primitive cell. A point with * is interpolated, which is least sure for the lowest branches, and can make a real mode imaginary, or an imaginary one real. At ζ = 0 the longitudinal modes have their shift for that direction. The moments make some equivalent directions unlike. Each line is only one of those, and its indices don't say which."]}, "run_times": {"this_property": ["Our DFT code, r²SCAN+U single point, 104 runs (spin-polarised): from 44 s (26 atoms, 64 k-points) to 4.1 min (52 atoms, 32 k-points) on 16 vCPUs (AMD EPYC), summing to 4.1 h.", "Our DFT code, PBEsol+U single point, 2 runs (26 atoms, 16 k-points, spin-polarised): 32 to 38 s each on 4 vCPUs (AMD EPYC).", "Our DFT code, PBEsol+U single point (26 atoms, 72 k-points, spin-polarised): 33 s on 16 vCPUs (AMD EPYC).", "Our DFT code, PBEsol+U search for the lowest filling of the orbitals (26 atoms, 8 k-points, spin-polarised, light settings): 1.7 min on 4 vCPUs (AMD EPYC).", "Our DFT code, PBEsol+U relaxation (26 atoms, 16 k-points, spin-polarised, 5 steps): 24 s on 16 vCPUs (AMD EPYC).", "Our DFT code, PBEsol+U single point with band energies, 2 runs (26 atoms, 72 k-points, spin-polarised): 38 s (bands at 15 k-points) and 46 s (bands at 49 k-points) on 16 vCPUs (AMD EPYC).", "Our DFT code, PBEsol+U DFPT permittivity and Born charges with their ground state (26 atoms, 36 k-points, further k-points of its own for the field's response, spin-polarised): 2.6 min on 16 vCPUs (AMD EPYC).", "phonopy, phonon spectrum and thermal properties from given force constants (26 atoms): 5 s on 4 vCPUs (AMD EPYC).", "phonopy, phonon spectrum and thermal properties from given force constants (26 atoms): 30 s on 1 vCPU (Intel Xeon).", "phonopy, phonon density of states from given force constants (26 atoms): 3 s on 1 vCPU (Intel Xeon).", "phonopy, phonon dispersion from given force constants (26 atoms): 1 s on 1 vCPU (Intel Xeon).", "Together these used 67 vCPU-hours."]}}